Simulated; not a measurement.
{"formula": "Sc2O3", "space_group": "Ia-3", "property": "a calculation that gave no result", "of": "the gap's shift by zero-point motion and by warming, and its slope", "method": {"name": "the gap with temperature, starting from the crystal as relaxed in r²SCAN", "program": "Our DFT code; VASP 6.6.1", "settings": {"functional": "r2SCAN"}, "in_general": "Second-order perturbation theory (Allen, Heine and Cardona, non-adiabatic) shifts the ground state's band edges by PBEsol's or r²SCAN's harmonic phonons, corrected for long polar waves. Thermal expansion comes from a learned potential, which relaxes the crystal itself, and its effect from the ground state's method. Anharmonicity, spin–orbit coupling and excitons are omitted. PBE's zero-point shifts mostly lie within 25% of measured ones (Miglio and others, 2020), and slopes are usually too gentle. A run that names no functional takes r²SCAN where the tool allows that for the crystal, and otherwise PBEsol. In our tests on 15 crystals, r²SCAN's zero-point shifts were 40% over measured ones at the median. PBEsol's shifts are ABINIT's or Quantum ESPRESSO 7.5's, with our own pseudopotentials. r²SCAN's are VASP's, from displaced supercells. Our scripts join the sums and work out α, the expansion, supercells' force constants and, outside ABINIT, the longest waves."}, "notes": ["Its times may leave out other runs that it had begun."], "structure": {"cell": {"a": 9.836}, "sites": [["Sc", "8a", 0, 0, 0], ["Sc", "24d", 0.2859, 0, 0.25], ["O", "48e", 0.0955, 0.1415, 0.6311]], "relaxed_in": "r²SCAN", "starting_structure": "a measured one from the Crystallography Open Database"}, "notes_on_the_results": {"notes": ["The script that sets up and analyses its runs stopped with an error, which tells nothing about the crystal or the program."]}, "run_times": {"this_calculation": ["Our DFT code, r²SCAN single point (40 atoms, 3×3×3 k-mesh): 13 s on 4 vCPUs (Intel Xeon).", "Our DFT code, r²SCAN DFPT permittivity and Born charges with their ground state (40 atoms, 3×3×3 k-mesh): 2.2 min on 16 vCPUs (Intel Xeon)."]}}